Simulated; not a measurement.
{"formula": "Cs5SbS4Br2", "space_group": "Amm2", "property": "Mössbauer parameters", "of": {"nucleus": "121Sb"}, "method": {"name": "r²SCAN+rVV10", "program": "dft", "known_error": "In our tests its isomer shifts missed 16 measured ones by 0.5 mm/s on average, and its quadrupole couplings missed 83 measured ones of various elements, three of them Sb's, by 10% in the median."}, "notes": ["The parameters are for atoms at rest. Velocities are for the γ ray of 37.13 keV. The coupling is eQVzz, for the ground level's tabulated quadrupole moment Q of −543 mb (Stone, IAEA, INDC(NDS)-0833, 2021).", "The isomer shift is against InSb, from the density at the nucleus by a straight line that is fitted to the measured shifts of 16 sites. In our tests that line put InSb itself at +0.47 mm/s, and not at zero. How well it ranks similar crystals hasn't been tested.", "Spin–orbit coupling is left out, which can move the gradients at and beside Sb. In our tests it moved some heavy elements' by next to nothing, and Bi's in Bi₂Se₃ by over half.", "Where the asymmetry is near 1, the signs and Vzz's axis say little.", "The remaining notes are on the crystal's structure and ground state.", "The gap in r²SCAN+rVV10 is typically 20 to 30% too narrow, by our tests."], "structure": {"cell": {"a": 10.574, "b": 11.447, "c": 8.297}, "sites": [["Cs", "2a", 0, 0, 0], ["Cs", "8f", 0.2683, 0.1871, 0.4687], ["Sb", "2b", 0.5, 0, 0.9445], ["S", "4c", 0.3179, 0, 0.1063], ["S", "4e", 0.5, 0.1627, 0.7735], ["Br", "4d", 0, 0.2322, 0.7229]], "relaxed_in": "r²SCAN+rVV10", "starting_structure": "a calculated one from the Alexandria database"}, "values": {"sites": {"Sb": {"isomer_shift_mm_per_s": 2.96, "quadrupole_coupling_mm_per_s": -0.48, "Vzz_1e21_V_per_m2": 1.1, "asymmetry": 0.83, "Vzz_axis": "along a"}}}, "ground_state": {"method": "r²SCAN+rVV10", "program": "dft", "energy_above_hull_meV_per_atom": 74, "magnetic_order": "none"}, "notes_on_the_results": {"notes": ["By Löwdin's projections, Sb's valence shell holds 1.32 s and 2.46 p electrons, of which the p orbital along the axis of Vzz holds 0.82 electrons, and the two across it 0.82 each on average. These counts move charge from anions to cations, so they compare only between sites with like neighbours, and to about 0.03 electron. In our tests an imbalance of under 0.2 electron followed the gradient poorly. In a few test crystals an s electron was worth about −19 mm/s of shift, and a p electron +1."]}, "run_times": {"this_property": ["r²SCAN+rVV10 single point with electric field gradients (12 atoms, 96 k-points): 37 s on 4 vCPUs (Intel Xeon).", "r²SCAN+rVV10 single point (12 atoms, 96 k-points): 47 s on 4 vCPUs (Intel Xeon).", "Together these used 5.6 vCPU-minutes."]}}